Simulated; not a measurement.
{"formula": "NaCePdSe3", "space_group": "P2_1/m", "property": "optical response and colour of a metal", "method": {"name": "r²SCAN+rVV10", "program": "dft", "known_error": "In our tests on 21 metals, its reflectance near 633 nm missed the measured one by 4 percentage points in the median, but by 19 to 28 in copper, TiN and AuAl₂, and in an earlier test by 38 in VN."}, "notes": ["The spectrum is that of independent particles, without local fields or spin–orbit coupling. The free electrons' damping isn't calculated, but taken as 0.1 eV. The transitions between bands are smeared by 0.1 eV, and their lifetimes, which would smooth peaks and dips, are left out.", "A reflectance is a flat surface's at normal incidence, and the colour is that of its mirror reflection in daylight. They and ε are means over polarisations. The film is free-standing and has that mean ε, and the sunlight is AM1.5G. The sphere is far smaller than the wavelength, and a value for a range is a mean over photon energy.", "The lowest plasmon is taken as the first energy at which ε₁ rises through zero with an ε₂ under 2, or under 5 if that zero is sharp. The strongest peak of energy loss can lie far higher. Over 8 eV ε₁ often grazes zero, so the plasmon can be many eV wide, and another zero could have counted. Its energy hasn't been tested against measurement.", "The remaining notes are on the crystal's structure and ground state.", "r²SCAN leaves the 4f electron of trivalent Ce at the Fermi level, which can make an insulator a metal. A partly filled 4f shell has several states in r²SCAN, and a calculation can end in one that is up to 0.1 eV per atom above the lowest."], "values": {"unscreened_plasma_energy_of_free_electrons_eV": 1.53, "least_unscreened_plasma_energy_over_polarisations_eV": 0.37, "polarisation_of_plasmon_and_onset": "in the direction in which the crystal conducts best", "lowest_plasmon_eV": 15.21, "interband_onset_eV": null, "reflectance_percent": {"450 nm": 25, "550 nm": 27, "633 nm": 29, "650 nm": 28}, "permittivity_at_633_nm": {"ε1": 6.7, "ε2": 6.2}, "interband_ε2": {"0.5 eV": 6.0, "0.75 eV": 5.6, "1 eV": 7.9, "1.25 eV": 7.2, "1.5 eV": 7.1, "2 eV": 6.5, "3 eV": 5.0, "5 eV": 4.5}, "colour_CIELAB": {"L*": 60, "a*": 1, "b*": 4, "C*": 4}, "sunlight_absorbed_by_an_opaque_piece_percent": 70, "daylight_through_a_10_nm_film_percent": 54, "width_of_hyperbolic_range_eV": 0.12, "absorption_of_a_small_sphere_in_water_um2_per_um3": {"400 to 700 nm": 13, "700 to 1350 nm": 6.3}, "mean_interband_ε2_from_800_to_2500_nm": 6.9}, "structure": {"cell": {"a": 8.134, "b": 4.189, "c": 9.098, "beta": 102.3}, "sites": [["Na", "2e", 0.1878, 0.25, 0.2246], ["Ce", "2e", 0.686, 0.25, 0.1669], ["Pd", "2e", 0.0976, 0.25, 0.5675], ["Se", "2e", 0.0912, 0.25, 0.861], ["Se", "2e", 0.5637, 0.25, 0.8388], ["Se", "2e", 0.7688, 0.25, 0.4873]], "relaxed_in": "r²SCAN+rVV10", "starting_structure": "a calculated one from the Alexandria database"}, "ground_state": {"method": "r²SCAN+rVV10", "program": "dft", "energy_above_hull_meV_per_atom": 130, "magnetic_order": "none"}, "notes_on_the_results": {"notes": ["The free electrons' plasma energy is 1.53 eV (2.6 along b, 0.4 at 3° from c and 0.4 nearly perpendicular to the bc plane). The plasmon is given for light polarised in the direction in which the crystal conducts best. That polarisation's ε₁ first rises through zero at 0.79 eV, but with an ε₂ of 8.7 that is too damped to count as a plasmon. The lowest zero that is sharp, or has little loss, is the plasmon at 15.21 eV.", "Up to 8 eV, the mean ε₂ of the transitions between bands has local peaks of 8.0 at 1.1 eV, 6.8 at 2.1 eV, 6.4 at 3.9 eV and 6.4 at 6.4 eV. For light polarised in the direction in which the crystal conducts best, the ε₂ of the transitions between bands is already over 1 at 0.3 eV, the lowest energy that is looked at, so no onset is given. A clear window, in which it stays under 1 just above the plasmon, is looked for only where the plasmon lies under 5 eV.", "At 633 nm, depending on the polarisation, the reflectance runs from 24 to 32%, a contrast of 9 points by the unrounded values.", "Between 0.5 and 5 eV, a small sphere of it in water absorbs with its most prominent peak at 4.12 eV, where its cross-section for each volume is 35 μm² per μm³ and ε is 1.7 + 5.2i for the polarisation that absorbs most. The sphere's plasmon needs ε₁ near −3.5 and a small ε₂.", "From 0.3 eV, the lowest energy that is looked at, to 0.42 eV the crystal is hyperbolic: ε₁ is negative for one polarisation and positive for another, and in both larger in size than ε₂. The loss matters least at 0.30 eV, where ε is −48 + 24i along b and 15 + 4.0i at 33° from c. Its upper end is set by the negative ε₁, and just beyond it ε is −13 + 15i along b.", "Correlation, which makes the electrons of a narrow f band heavier, is left out, so the real plasma energies are probably lower. Its free electrons move almost only along one direction. Such a metal often opens a gap by a Peierls distortion, which needs a larger cell or less symmetry than the relaxation allows. r²SCAN+rVV10 misplaces the f levels of Ce, so the transitions from or to them are unreliable."]}, "run_times": {"this_property": ["r²SCAN+rVV10 single point with independent-particle optics (12 atoms, 210 k-points, 105-point k-mesh for the optics, 206 bands, k·p interpolation between the k-points): 31 s on 16 vCPUs (AMD EPYC)."]}}